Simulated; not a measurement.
{"formula": "SrCa2MnBr8", "space_group": "P2/m", "property": "effective masses", "method": {"name": "r²SCAN+U+rVV10 without spin–orbit coupling or phonons, as the bare bands' conductivity masses, averaged over each edge's carriers at 300 K", "program": "The DFT code and BoltzTraP2 26.3.1"}, "notes": ["A carrier's mass is the harmonic mean over directions.", "The distance to the next band is the least at one k-point, among the states within 0.1 eV of the edge.", "The moments are held in their order, which a real crystal may have lost at 300 K. Another order, even of nearly the same energy, can halve or double a heavy mass.", "Values are capped at 50 mₑ. A heavier mass is only rough, and the interpolation's noise can make it far too light.", "These masses can depend strongly on the U, and with the same U two codes differed by a quarter in one of our tests. Real carriers in such a crystal may hop as small polarons, which are left out.", "The remaining notes are on the crystal's structure and ground state.", "In our tests on five chlorides and bromides, the gap in r²SCAN with a U was up to 1.5 eV too narrow.", "r²SCAN+U+rVV10 can choose the wrong magnetic order, or give one to a crystal that really has none."], "caution": "Some of these results are doubtful; see the notes after them.", "structure": {"cell": {"a": 6.477, "b": 8.588, "c": 6.841, "beta": 90.38}, "sites": [["Sr", "1a", 0, 0, 0], ["Ca", "2l", 0.5, 0.2606, 0.5], ["Mn", "1b", 0, 0.5, 0], ["Br", "2m", 0.2634, 0, 0.6417], ["Br", "2n", 0.2446, 0.5, 0.6691], ["Br", "4o", 0.2411, 0.276, 0.1537]], "relaxed_in": "r²SCAN+U+rVV10 (U = 1.7 eV on Mn)", "starting_structure": "a calculated one from the Alexandria database"}, "values": {"electron_mass_mₑ": 4.6, "electron_masses_by_direction_mₑ": {"along b": 2.5, "at 9° from [10−1]": 6.2, "at 6° from [101]": 11}, "electron_density_of_states_mass_mₑ": 3.2, "effective_density_of_conduction_states_at_300_K_per_cm3": 1.5e+20, "distance_to_the_next_conduction_band_of_its_spin_eV": 0.02, "hole_mass_mₑ": 9.0, "hole_masses_by_direction_mₑ": {"at 6° from [101]": 4.7, "along b": 9.4, "at 3° from [10−1]": "over 50"}, "hole_density_of_states_mass_mₑ": 10, "effective_density_of_valence_states_at_300_K_per_cm3": 7.9e+20, "distance_to_the_next_valence_band_of_its_spin_eV": 0.05}, "ground_state": {"method": "r²SCAN+U+rVV10", "program": "dft", "energy_above_hull_meV_per_atom": 39, "magnetic_order": "antiferromagnetic", "kind_of_order_is_decided_in_this_method": false}, "notes_on_the_results": {"notes": ["Holes: 4.74 mₑ at 6° from [101], 9.38 along b and 67 at 3° from [10−1], with a harmonic mean of 9.03. Their density-of-states mass, with all bands and valleys, is 9.99 mₑ. At the edge's own wavevector, the next band of its spin lies 0.17 eV lower. Among the states within 0.1 eV of the edge, that vertical distance falls to about 0.05 eV.", "The magnetic cell is twice as large as the crystal's primitive cell. That folds the bands, so the next band can be the same one, brought from another wavevector.", "The remaining notes are on the crystal's structure and ground state.", "The magnetic order is undecided, since the lowest states are too close to rank with confidence.", "The gap depends on the order: in r²SCAN+U+rVV10 and on the same k-points, another state, with a net moment of 5.0 μB per formula unit, has a gap that is 0.19 eV narrower."], "on_the_method": {"known_error": "We have no test on magnets or on bands as narrow as its electrons' and holes', whose masses depend strongly on the functional and the U, and whose real carriers often hop as small polarons."}}, "run_times": {"this_property": ["r²SCAN+U+rVV10 single point with band energies, 5 runs (24 atoms, 54 k-points, spin-polarised): from 48 s (bands at 61 k-points) to 3.4 min (bands at 320 k-points) on 16 vCPUs (Intel Xeon), summing to 10 min.", "BoltzTraP2, band interpolation and Boltzmann transport (24 atoms, 28 bands, 227 irreducible k-points): 5 s on 4 vCPUs (AMD EPYC).", "Together these used 2.7 vCPU-hours."]}}